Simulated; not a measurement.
{"formula": "BaP4Te2", "space_group": "Pnma", "property": "point defect", "of": {"defect": "O on P's site", "site": ["P", "4c", 0.0967, 0.25, 0.6659]}, "method": {"name": "r²SCAN+rVV10 supercell at one k-point, searched from several starting structures in PBEsol, corrected for its size, and set against HSE06's band edges", "program": "VASP 6.6.1, with our DFT code for the band edges and the permittivity, and pydefect 0.10.1 for the correction"}, "notes": ["Charges from +1 to −1 were calculated, in a supercell of 56 atoms whose images lie 9.6 Å apart. There, at one mean-value k-point, away from Γ, VASP relaxed 14 defect structures with PBEsol, and then, with r²SCAN+rVV10, the best at each charge that the defect held. A relaxation stops, often at its first step in the second functional, once it is predicted to gain under 4 meV more in the first or 8 meV in the second, and that gain is counted. One that runs out of steps may have up to 50 meV left. The size correction (after Kumagai and Oba) uses a static permittivity of 12.2 to 19.5 by axis. Of three sites it is on the one that is lowest at a charge of +1, by 0.26 and 0.43 eV in PBEsol. Its other charges were started only there, and on another site its levels may differ.", "O₂ is taken as no richer than at 1000 K and 1 bar, and all else is at 0 K.", "Only the nearest neighbours are listed, so longer bonds may be left out.", "The remaining notes are on the crystal's structure and ground state.", "The gap in r²SCAN+rVV10 is typically 20 to 30% too narrow, by our tests."], "values": {"host_band_gap_eV": 1.7, "stable_charges": [1, -1], "further_charges_may_be_stable": true, "transition_levels": [{"charges": "+1/-1", "above_valence_band_eV": 0.71, "below_conduction_band_eV": 1.0}], "formation_energy_with_fermi_level_at_valence_band_top_eV": {"+1": 1.47, "0": 2.26, "-1": 2.88}, "formation_energy_with_fermi_level_in_mid_gap_eV": 2.03, "growth_for_these_energies": {"favours_the_defect": "most", "chemical_potentials_from_elements_at_0_K_eV": {"O": -3.55, "P": 0.0}, "in_equilibrium_with": ["elemental P", "elemental Te", "solid Ba₃(PO₄)₂ from the Materials Project"]}, "capture_of_a_carrier": {"charge_before": 1, "captures": "electron", "zero_phonon_line_eV": 0.91, "relaxation_energy_eV": 0.46, "mean_phonon_energy_meV": 22, "huang_rhys_factor": 21.2, "classical_barrier_to_nonradiative_capture_eV": 0.12, "emission_peak_if_radiative_eV": 0.46, "emission_width_at_300_K_eV": 0.37}}, "structure": {"cell": {"a": 16.564, "b": 6.498, "c": 7.095}, "sites": [["Ba", "4c", 0.1621, 0.25, 0.1003], ["P", "4c", 0.0967, 0.25, 0.6659], ["P", "4c", 0.3785, 0.25, 0.1206], ["P", "8d", 0.0651, 0.0063, 0.4619], ["Te", "4c", 0.2473, 0.25, 0.5952], ["Te", "4c", 0.4373, 0.25, 0.4404]], "relaxed_in": "r²SCAN+rVV10", "starting_structure": "a measured one from the Crystallography Open Database"}, "ground_state": {"method": "r²SCAN+rVV10", "program": "our DFT code", "energy_above_hull_meV_per_atom": 0, "magnetic_order": "none"}, "notes_on_the_results": {"notes": ["Aligned by the mean electrostatic potential, HSE06's valence-band top lies 0.24 eV below r²SCAN+rVV10's, and its conduction-band bottom 0.16 eV above r²SCAN+rVV10's, whose gap is 1.30 eV with the supercell's settings. These values leave out spin–orbit coupling, which narrows the ground state's gap by 0.04 eV. Unless it is said below, a deep level stays put while those edges move, so its depth changes by that edge's shift.", "The level (+1/−1) takes more than one electron at once, but there the charge 0 lies 0.08 eV higher, so near that a negative U isn't shown.", "At a charge of +1, it has 1 P at 1.58 Å and 1 Te at 2.72 Å, where P had 2 P at 2.21 Å and 1 Te at 2.54 Å (of which 1 P is now 3.13 Å away), and lies 0.4 Å off the site. At a charge of −1, it has 1 P at 1.58 Å and 1 Te at 2.66 Å, where P had 2 P at 2.21 Å and 1 Te at 2.54 Å (of which 1 P is now 3.13 Å away), and lies 0.6 Å off the site.", "At a charge of +1 the defect can capture an electron from the conduction-band bottom, which frees 0.91 eV. The atoms then move, by 4.8 amu^½ Å in mass-weighted distance, and give 0.46 eV to phonons, so the emission peaks at 0.46 eV. Of that relaxation, 0.03 eV is the correction for the cell's size, mostly for the ions' polarisation beyond it. The motion and its forces are only those within the cell. By the forces that set off that motion, the phonons' mean energy is 22 meV, and so the Huang–Rhys factor is 21. That makes the band 0.23 eV wide at half its height in the cold, and 0.37 eV at 300 K. The two states' parabolas cross 0.12 eV up, which is the classical barrier to capture without light. Any error in HSE06's gap passes into these energies. This capture is at the level (+1/0), 0.79 eV above the valence-band top and 0.91 eV below the conduction-band bottom. That isn't among the levels above, since the state at a charge of 0 misses being stable by 0.08 eV where it comes nearest. In that state, with one unpaired electron and 78% of the atoms' spin on two Te and one P, it has 1 P at 1.58 Å, where P had 2 P at 2.21 Å and 1 Te at 2.54 Å (of which 1 P is now 3.19 Å away and 1 Te is now 2.78 Å away), and lies 0.4 Å off the site. Stiff modes rule the phonons' mean energy, so the Huang–Rhys factor is a lower bound. In our tests in GaN, this method's emission peaks were 0.15 to 0.9 eV too low."], "on_the_method": {"known_error": "Twenty donors' levels were 0.15 eV from measured ones on average, but the seven deeper than 0.1 eV were 0.4 off and the worst 1.4; formation energies were 0.5 eV off for Schottky and Frenkel pairs, nearly all in halides, and a like calculation of neutral oxygen vacancies was 0.8 eV off."}}, "run_times": {"this_property": ["Our DFT code, r²SCAN single point (28 atoms, 18 k-points): 19 s on 4 vCPUs (AMD EPYC).", "Our DFT code, r²SCAN single point (28 atoms, 60 k-points): 16 s on 16 vCPUs (AMD EPYC).", "Our DFT code, r²SCAN single point with band energies, 3 runs (28 atoms, 18 k-points): from 12 s (bands at 11 k-points) to 20 s (bands at 37 k-points) on 16 vCPUs, summing to 47 s.", "Our DFT code, HSE06 single point with band energies (28 atoms, 18 k-points, bands at 3 k-points): 4.2 min on 32 vCPUs (Intel Xeon).", "Our DFT code, r²SCAN single point with band energies (28 atoms, 24 k-points, bands at 4 k-points): 15 s on 16 vCPUs (Intel Xeon).", "Our DFT code, r²SCAN DFPT Γ-point phonons, permittivity and Born charges with their ground state (28 atoms, 32 k-points, further k-points of its own for the field's response): 5.5 min on 16 vCPUs (Intel Xeon).", "pydefect, finite-size charge corrections, 13 runs: 2 to 4 s each on 4 vCPUs, summing to 39 s.", "Its runs, timed or not, include those on the perfect crystal, and any on an element, but not those behind its hull of competing phases."]}}